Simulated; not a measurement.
{"formula": "BaAu2GeTe2S2", "space_group": "C2", "property": "infrared spectrum", "method": {"name": "r²SCAN+rVV10, from the harmonic vibrations at Γ and the Born charges, with the response to a field in r²SCAN", "program": "dft", "known_error": "In our tests of r²SCAN on 200 measured infrared and Raman lines of 41 crystals, half of the frequencies were within 1.6% and nine in ten within 7%, soft ones worst, but no intensity was compared with a measurement."}, "notes": ["By symmetry, the optical modes are 9A + 12B, seen in both Raman and infrared spectra.", "Only a few kinds of bond are examined in naming a mode's motion, so it may also stretch others.", "The lines are at their harmonic, transverse frequencies. Stability away from Γ wasn't calculated. Intensities are areas, averaged over directions and for a mole of the formula as it's written. A relative one has the largest as 100. Brackets give the direction of the field that is absorbed. Only the main shares of the kinetic energy are given.", "The values leave out spin–orbit coupling.", "The remaining notes are on the crystal's structure and ground state.", "Without spin–orbit coupling, a narrow gap in r²SCAN+rVV10 of a compound of Sb, Te, Hg or Tl can be too wide as well as too narrow."], "caution": "Some of these results are doubtful; see the notes after them.", "structure": {"cell": {"a": 10.332, "b": 8.424, "c": 6.775, "beta": 127.82}, "sites": [["Ba", "2a", 0, 0, 0], ["Au", "2b", 0, 0.3296, 0.5], ["Au", "2b", 0, 0.6792, 0.5], ["Ge", "2a", 0, 0.4719, 0], ["Te", "4c", 0.1936, 0.6567, 0.3802], ["S", "4c", 0.1536, 0.3227, 0.9394]], "relaxed_in": "r²SCAN+rVV10", "starting_structure": "a calculated one from the Open Quantum Materials Database"}, "values": {"infrared_active_lines": 21, "strongest_line_cm-1": 358, "its_intensity_km_per_mol": 349, "total_intensity_km_per_mol": 1301, "highest_polar_longitudinal_frequency_cm-1": 370, "lines": [{"frequency_cm-1": 13, "symmetry": "B (⊥ b)", "relative_intensity": 6, "raman_active": true, "kinetic_energy": "Ba 67%, Au 17%"}, {"frequency_cm-1": 29, "symmetry": "B (⊥ b)", "relative_intensity": 3, "raman_active": true, "kinetic_energy": "Te 39%, Au 29%, Ba 26%"}, {"frequency_cm-1": 36, "symmetry": "B (⊥ b)", "relative_intensity": 2, "raman_active": true, "kinetic_energy": "Au 66%, Ba 19%"}, {"frequency_cm-1": 53, "symmetry": "A (∥ b)", "relative_intensity": 2, "raman_active": true, "kinetic_energy": "Au 52%, Ba 29%, Te 16%"}, {"frequency_cm-1": 64, "symmetry": "B (⊥ b)", "relative_intensity": 0, "raman_active": true, "kinetic_energy": "Au 69%"}, {"frequency_cm-1": 70, "symmetry": "B (⊥ b)", "relative_intensity": 4, "raman_active": true, "kinetic_energy": "Au 47%, Te 23%, Ge 18%"}, {"frequency_cm-1": 73, "symmetry": "A (∥ b)", "relative_intensity": 0, "raman_active": true, "kinetic_energy": "Au 95%"}, {"frequency_cm-1": 89, "symmetry": "A (∥ b)", "relative_intensity": 6, "raman_active": true, "kinetic_energy": "Te 41%, Ba 26%, Ge 19%"}, {"frequency_cm-1": 102, "symmetry": "B (⊥ b)", "relative_intensity": 20, "raman_active": true, "kinetic_energy": "Te 51%, Ba 48%"}, {"frequency_cm-1": 110, "symmetry": "A (∥ b)", "relative_intensity": 11, "raman_active": true, "kinetic_energy": "Te 69%, Ba 25%"}, {"frequency_cm-1": 120, "symmetry": "B (⊥ b)", "relative_intensity": 12, "raman_active": true, "kinetic_energy": "Ge 33%, S 28%, Te 23%"}, {"frequency_cm-1": 143, "symmetry": "B (⊥ b)", "relative_intensity": 8, "raman_active": true, "kinetic_energy": "S 83%"}, {"frequency_cm-1": 150, "symmetry": "A (∥ b)", "relative_intensity": 0, "raman_active": true, "kinetic_energy": "Te 99%"}, {"frequency_cm-1": 171, "symmetry": "A (∥ b)", "relative_intensity": 27, "raman_active": true, "kinetic_energy": "S 70%, Te 22%"}, {"frequency_cm-1": 192, "symmetry": "B (⊥ b)", "relative_intensity": 7, "raman_active": true, "kinetic_energy": "Au 50%, Te 48%"}, {"frequency_cm-1": 197, "symmetry": "A (∥ b)", "relative_intensity": 17, "raman_active": true, "kinetic_energy": "S 40%, Ge 38%, Te 22%"}, {"frequency_cm-1": 230, "symmetry": "B (⊥ b)", "relative_intensity": 32, "raman_active": true, "kinetic_energy": "Ge 71%, Te 28%"}, {"frequency_cm-1": 281, "symmetry": "A (∥ b)", "relative_intensity": 15, "raman_active": true, "kinetic_energy": "S 96%", "motion": "stretches Au–S"}, {"frequency_cm-1": 295, "symmetry": "B (⊥ b)", "relative_intensity": 56, "raman_active": true, "kinetic_energy": "S 80%, Au 17%", "motion": "stretches Au–S"}, {"frequency_cm-1": 343, "symmetry": "A (∥ b)", "relative_intensity": 45, "raman_active": true, "kinetic_energy": "S 77%, Ge 23%", "motion": "stretches Ge–S"}, {"frequency_cm-1": 358, "symmetry": "B (⊥ b)", "relative_intensity": 100, "raman_active": true, "kinetic_energy": "S 68%, Ge 32%", "motion": "stretches Ge–S"}]}, "ground_state": {"method": "r²SCAN+rVV10", "program": "dft", "energy_above_hull_meV_per_atom": 119, "magnetic_order": "none"}, "notes_on_the_results": {"notes": ["The Born charges, as means over directions and each element's atoms, are 2.86 for Ba, 0.44 for Au, 2.53 for Ge, −1.15 for Te and −1.98 for S. A line's dipole needn't follow from the mean Born charges, since their principal values run from 2.19 to 3.34 for Ba, from −0.15 to 1.09 for Au, from 1.59 to 3.39 for Ge, from −1.78 to −0.50 for Te and from −2.49 to −1.59 for S.", "The polar mode at 13 cm⁻¹ is so soft that a small error in the forces would move it far.", "The lowest vibration at Γ, at 13 cm⁻¹, is too near zero to tell whether the crystal would distort.", "The stiffness against its softest strain is too small, or too uncertain, to tell whether the structure is mechanically stable."]}, "run_times": {"this_property": ["r²SCAN+rVV10 finite-difference Γ-point phonons with their ground state, 2 runs (8 atoms): 3.6 min (100 k-points) and 7.3 min (360 k-points) on 16 vCPUs (Intel Xeon).", "r²SCAN DFPT permittivity and Born charges with their ground state (8 atoms, 100 k-points, further k-points of its own for the field's response): 55 s on 16 vCPUs (Intel Xeon).", "Together these used 3.2 vCPU-hours."]}}